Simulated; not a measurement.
{"formula": "NiGe(BO3)2", "space_group": "R-3", "property": "relaxed structure and formation energy", "method": {"name": "r²SCAN+U (U = 2.4 eV on Ni)", "program": "dft", "known_error": "On oxides and halides with a U in our tests, it missed measured formation enthalpies by 0.03 eV per atom and volumes by 1% on average. Its competing phases and elements may have used one too. Put on one zero, their energies agreed within 0.13 meV per atom in nine of ten, but about one magnetic run in fifty ended in another state."}, "notes": ["A learned potential took the relaxation's first steps, and DFT finished it. No distortion of lower symmetry was looked for, except any that an order of spins or orbitals brings, so the crystal may be unstable against one.", "The hull is built from a list of measured and predicted phases of these elements, in the same method. Most of those were relaxed by a learned potential and then loosely by DFT, which in a few left the potential's cell as it was.", "The energies of the metals with a U, and of O₂, F₂ and Cl₂, each have a shift that is fitted to measured formation enthalpies.", "Our list of phases has no other structure of this formula, so none was compared.", "In our tests on oxides of divalent Mn or Ni, the gap in r²SCAN with a U was mostly too narrow, by up to 1.8 eV.", "r²SCAN+U can choose the wrong magnetic order, or give one to a crystal that really has none."], "caution": "Some of these results are doubtful; see the notes after them.", "values": {"formation_energy_eV_per_atom": -2.171, "energy_above_hull_meV_per_atom": 0, "band_gap_eV": 4.42, "gap_is_direct": false, "least_direct_gap_eV": 4.61, "density_g_per_cm3": 4.82, "volume_Å3_per_atom": 8.58, "magnetic_order": "ferromagnetic", "kind_of_order_is_decided_in_this_method": false, "net_moment_μB_per_formula_unit": 2.0, "dimensions_of_bonding": 3, "is_polar": false, "nearest_neighbours_Å": {"B–O": 1.38, "Ge–O": 1.9, "Ni–O": 2.09}, "neighbours": {"Ni": "6 O at 2.09 Å [NiO₆ octahedron]", "Ge": "6 O at 1.90 Å [GeO₆ octahedron]", "B": "3 O at 1.38 Å", "O": "1 B at 1.38 Å, 1 Ge at 1.90 Å and 1 Ni at 2.09 Å"}, "shortest_distances_of_other_pairs_Å": {"Ni–Ge": 3.55}, "lowest_mixture_of_other_formulas": [{"formula": "B2O3", "space_group": "P3_121", "share_of_atoms": 0.5, "formation_energy_eV_per_atom": -2.632, "structure_is_from": "the Materials Project"}, {"formula": "Ni2GeO4", "space_group": "Fd-3m", "share_of_atoms": 0.35, "formation_energy_eV_per_atom": -1.587, "structure_is_from": "the Materials Project"}, {"formula": "GeO2", "space_group": "P4_2/mnm", "share_of_atoms": 0.15, "formation_energy_eV_per_atom": -1.917, "structure_is_from": "the Materials Project"}], "energy_above_that_mixture_meV_per_atom": -12}, "structure": {"cell": {"a": 4.568, "c": 14.249}, "sites": [["Ni", "3a", 0, 0, 0], ["Ge", "3b", 0, 0, 0.5], ["B", "6c", 0, 0, 0.2433], ["O", "18f", 0.0209, 0.3111, 0.2447]], "relaxed_in": "r²SCAN+U (U = 2.4 eV on Ni)", "before_relaxation": {"source": "a calculated one from the Open Quantum Materials Database", "space_group": "R-3", "cell": {"a": 4.571, "c": 14.189}, "sites": [["Ni", "3a", 0, 0, 0], ["Ge", "3b", 0, 0, 0.5], ["B", "6c", 0, 0, 0.2438], ["O", "18f", 0.0171, 0.31, 0.2456]]}}, "notes_on_the_results": {"notes": ["The lowest orders that were compared lie within 1 meV per magnetic atom of each other, so in this method the crystal would order only below about 10 K, if at all, unless other pairs of spins couple more strongly.", "Through its 6 O, Ni shares corners with 6 Ge and 6 B. Through its 6 O, Ge shares corners with 6 Ni and 6 B. Through its 3 O, B shares corners with 3 Ni and 3 Ge.", "The formation energy is relative to Ni's fitted energy, diamond Ge, α-rhombohedral B and O₂'s fitted energy.", "The relaxed crystal is itself among the listed phases, one from OQMD.", "The magnetic order is undecided, since the lowest states are too close to rank with confidence.", "The gap depends on the order: in r²SCAN+U and on the same k-points, another state, with opposed spins and no net moment, has a gap that is 0.15 eV wider.", "Occupations of the d shells' natural orbitals, out of 1 for each spin, with U = 2.4 eV on Ni: Ni, majority 1.00 × 5 and minority 1.00 × 3, 0.12 × 2.", "The band gap runs from the top of the valence bands at the zone-boundary point k = (0, 0.5, 1) in the majority spin to the bottom of the conduction bands at a point near k = (0.09, 0.24, 1.11) in the other. The least direct gap within one spin lies at a point near k = (0.12, 0.25, 0.89). Here k is in the reciprocal axes of the conventional cell."]}, "run_times": {"relaxation_and_ground_state": ["The learned potential PET-OMat, first guess at the structure, which DFT may not use (10 atoms): 8 s on 4 vCPUs (Intel Xeon).", "r²SCAN+U single point, 12 runs: from 4 s (10 atoms, 108 k-points, spin-polarised, light settings) to 21 s (20 atoms, 256 k-points, spin-polarised) on 4 vCPUs (Intel Xeon), summing to 2.1 min.", "r²SCAN+U relaxation (10 atoms, 100 k-points, spin-polarised, 5 steps): 7 s on 4 vCPUs (AMD EPYC 9R45).", "r²SCAN+U single point with band energies, 3 runs (10 atoms, 8×8×8 k-mesh, spin-polarised): from 12 s (bands at 19 k-points) to 15 s (bands at 85 k-points) on 4 vCPUs (AMD EPYC 9R45), summing to 40 s.", "Together these used 12 vCPU-minutes."]}}